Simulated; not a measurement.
{"formula": "AgCu6VMo5O24", "space_group": "P1", "property": "electric field gradients and quadrupole couplings", "method": {"name": "r²SCAN+U (U = 3 eV on Cu, 1 eV on V and 2.7 eV on Mo)", "program": "dft", "known_error": "In our tests on 74 crystals, none a known magnet or with a U, 83 quadrupole couplings lay typically 10% from the measured ones, but small ones can be far off, and in four salts with nearly degenerate d orbitals Fe's Mössbauer splittings were mostly 1.6 to 3 times too large."}, "notes": ["The gradients are for atoms at rest. Vzz is the tensor's principal value of largest size. A coupling is the size of eQVzz/h, for the isotope's tabulated quadrupole moment Q (Stone, IAEA, INDC(NDS)-0833, 2021). A site's number counts its element's sites in the structure's order.", "The gradients are those of the magnetic state, whose order, uneven filling of the orbitals or slight distortion can give a site a gradient or an asymmetry that the structure's symmetry forbids. Where it makes a site's atoms differ, the largest is given. An NQR line leaves out the hyperfine field of that order, which would split it.", "The remaining notes are on the crystal's structure and ground state.", "In our tests on ten oxides and oxychlorides of divalent Cu, the gap in r²SCAN with a U missed measured ones by 0.4 eV on average, and was from 1.0 too narrow to 0.4 too wide.", "r²SCAN+U can choose the wrong magnetic order, or give one to a crystal that really has none.", "Where Cu is beyond divalent, the gap and the moments can be false: r²SCAN with a U gave both to LaCuO₃, whose films are paramagnetic metals (Wang et al., arXiv:2504.07369, 2025)."], "caution": "Some of these results are doubtful; see the notes after them.", "structure": {"cell": {"a": 6.76, "b": 8.482, "c": 9.853, "alpha": 102.54, "beta": 103.62, "gamma": 101.24}, "sites": [["Ag", "1a", 0.0184, 0.001, 0.0155], ["Cu", "1a", 0.0603, 0.7168, 0.5341], ["Cu", "1a", 0.2613, 0.7821, 0.2894], ["Cu", "1a", 0.3779, 0.4595, 0.1092], ["Cu", "1a", 0.6249, 0.5512, 0.9054], ["Cu", "1a", 0.7631, 0.2497, 0.7514], ["Cu", "1a", 0.9632, 0.3163, 0.5113], ["V", "1a", 0.1166, 0.5995, 0.8518], ["Mo", "1a", 0.2418, 0.1761, 0.7797], ["Mo", "1a", 0.4139, 0.2418, 0.3966], ["Mo", "1a", 0.6037, 0.7894, 0.6356], ["Mo", "1a", 0.7787, 0.8518, 0.2583], ["Mo", "1a", 0.8995, 0.4192, 0.1748], ["O", "1a", 0.0191, 0.251, 0.6921], ["O", "1a", 0.0936, 0.5911, 0.6743], ["O", "1a", 0.1463, 0.5429, 0.1679], ["O", "1a", 0.1586, 0.7916, 0.9459], ["O", "1a", 0.1916, 0.9679, 0.6925], ["O", "1a", 0.244, 0.1935, 0.9607], ["O", "1a", 0.2439, 0.3029, 0.4956], ["O", "1a", 0.3203, 0.0233, 0.313], ["O", "1a", 0.3356, 0.5214, 0.9273], ["O", "1a", 0.3457, 0.7346, 0.5097], ["O", "1a", 0.4183, 0.3513, 0.2639], ["O", "1a", 0.4977, 0.2743, 0.7759], ["O", "1a", 0.5208, 0.7537, 0.2587], ["O", "1a", 0.5996, 0.6808, 0.7671], ["O", "1a", 0.6695, 0.2918, 0.5216], ["O", "1a", 0.6754, 0.4921, 0.0963], ["O", "1a", 0.6919, 0.0075, 0.7188], ["O", "1a", 0.7773, 0.7312, 0.5381], ["O", "1a", 0.7768, 0.8335, 0.0785], ["O", "1a", 0.8363, 0.0604, 0.3474], ["O", "1a", 0.8648, 0.2181, 0.0758], ["O", "1a", 0.8753, 0.4844, 0.8674], ["O", "1a", 0.9138, 0.4207, 0.3553], ["O", "1a", 0.9953, 0.763, 0.3387]], "relaxed_in": "r²SCAN+U (U = 3 eV on Cu, 1 eV on V and 2.7 eV on Mo)", "starting_structure": "a calculated one from the Materials Project"}, "values": {"sites": {"Ag": {"Vzz_1e21_V_per_m2": 16.4, "asymmetry": 0.08}, "Cu1": {"Vzz_1e21_V_per_m2": -20.4, "asymmetry": 0.1, "Vzz_axis": "at 79° to its shortest bond (to O)", "isotope": "63Cu", "quadrupole_coupling_size_MHz": 109, "highest_NQR_line_MHz": 54.3}, "Cu2": {"Vzz_1e21_V_per_m2": -17.4, "asymmetry": 0.7, "Vzz_axis": "at 87° to its shortest bond (to O)", "isotope": "63Cu", "quadrupole_coupling_size_MHz": 92.4, "highest_NQR_line_MHz": 49.8}, "Cu3": {"Vzz_1e21_V_per_m2": -19.1, "asymmetry": 0.84, "Vzz_axis": "at 84° to its shortest bond (to O)", "isotope": "63Cu", "quadrupole_coupling_size_MHz": 102, "highest_NQR_line_MHz": 56.4}, "Cu4": {"Vzz_1e21_V_per_m2": -20.5, "asymmetry": 0.44, "Vzz_axis": "at 80° to its shortest bond (to O)", "isotope": "63Cu", "quadrupole_coupling_size_MHz": 109, "highest_NQR_line_MHz": 56.1}, "Cu5": {"Vzz_1e21_V_per_m2": -16.6, "asymmetry": 0.33, "Vzz_axis": "at 85° to its shortest bond (to O)", "isotope": "63Cu", "quadrupole_coupling_size_MHz": 88.0, "highest_NQR_line_MHz": 44.8}, "Cu6": {"Vzz_1e21_V_per_m2": -22.1, "asymmetry": 0.16, "Vzz_axis": "at 85° to its shortest bond (to O)", "isotope": "63Cu", "quadrupole_coupling_size_MHz": 118, "highest_NQR_line_MHz": 59.1}, "V": {"Vzz_1e21_V_per_m2": -2.21, "asymmetry": 0.46, "isotope": "51V", "quadrupole_coupling_size_MHz": 2.78, "highest_NQR_line_MHz": 0.583}, "Mo1": {"Vzz_1e21_V_per_m2": -6.68, "asymmetry": 0.65, "isotope": "95Mo", "quadrupole_coupling_size_MHz": 3.55, "highest_NQR_line_MHz": 0.996}, "Mo2": {"Vzz_1e21_V_per_m2": 2.45, "asymmetry": 0.67, "isotope": "95Mo", "quadrupole_coupling_size_MHz": 1.3, "highest_NQR_line_MHz": 0.364}, "Mo3": {"Vzz_1e21_V_per_m2": 2.91, "asymmetry": 0.94, "isotope": "95Mo", "quadrupole_coupling_size_MHz": 1.55, "highest_NQR_line_MHz": 0.414}, "Mo4": {"Vzz_1e21_V_per_m2": -6.12, "asymmetry": 0.81, "isotope": "95Mo", "quadrupole_coupling_size_MHz": 3.26, "highest_NQR_line_MHz": 0.89}, "Mo5": {"Vzz_1e21_V_per_m2": -4.12, "asymmetry": 0.58, "isotope": "95Mo", "quadrupole_coupling_size_MHz": 2.19, "highest_NQR_line_MHz": 0.622}, "O1": {"Vzz_1e21_V_per_m2": -6.55, "asymmetry": 0.12, "isotope": "17O", "quadrupole_coupling_size_MHz": 4.05, "highest_NQR_line_MHz": 1.21}, "O2": {"Vzz_1e21_V_per_m2": 3.79, "asymmetry": 0.21, "isotope": "17O", "quadrupole_coupling_size_MHz": 2.34, "highest_NQR_line_MHz": 0.698}, "O3": {"Vzz_1e21_V_per_m2": -4.54, "asymmetry": 0.23, "isotope": "17O", "quadrupole_coupling_size_MHz": 2.81, "highest_NQR_line_MHz": 0.833}, "O4": {"Vzz_1e21_V_per_m2": 2.71, "asymmetry": 0.31, "isotope": "17O", "quadrupole_coupling_size_MHz": 1.68, "highest_NQR_line_MHz": 0.495}, "O5": {"Vzz_1e21_V_per_m2": 1.62, "asymmetry": 0.61, "isotope": "17O", "quadrupole_coupling_size_MHz": 1.0, "highest_NQR_line_MHz": 0.283}, "O6": {"Vzz_1e21_V_per_m2": -2.16, "asymmetry": 0.84, "isotope": "17O", "quadrupole_coupling_size_MHz": 1.34, "highest_NQR_line_MHz": 0.363}, "O7": {"Vzz_1e21_V_per_m2": 4.46, "asymmetry": 0.13, "isotope": "17O", "quadrupole_coupling_size_MHz": 2.76, "highest_NQR_line_MHz": 0.825}, "O8": {"Vzz_1e21_V_per_m2": 4.84, "asymmetry": 0.32, "isotope": "17O", "quadrupole_coupling_size_MHz": 3.0, "highest_NQR_line_MHz": 0.882}, "O9": {"Vzz_1e21_V_per_m2": -5.93, "asymmetry": 0.11, "isotope": "17O", "quadrupole_coupling_size_MHz": 3.67, "highest_NQR_line_MHz": 1.1}, "O10": {"Vzz_1e21_V_per_m2": 3.86, "asymmetry": 0.8, "isotope": "17O", "quadrupole_coupling_size_MHz": 2.39, "highest_NQR_line_MHz": 0.653}, "O11": {"Vzz_1e21_V_per_m2": 5.05, "asymmetry": 0.21, "isotope": "17O", "quadrupole_coupling_size_MHz": 3.12, "highest_NQR_line_MHz": 0.93}, "O12": {"Vzz_1e21_V_per_m2": 4.72, "asymmetry": 0.41, "isotope": "17O", "quadrupole_coupling_size_MHz": 2.92, "highest_NQR_line_MHz": 0.851}, "O13": {"Vzz_1e21_V_per_m2": 4.88, "asymmetry": 0.5, "isotope": "17O", "quadrupole_coupling_size_MHz": 3.02, "highest_NQR_line_MHz": 0.868}, "O14": {"Vzz_1e21_V_per_m2": 4.82, "asymmetry": 0.18, "isotope": "17O", "quadrupole_coupling_size_MHz": 2.98, "highest_NQR_line_MHz": 0.889}, "O15": {"Vzz_1e21_V_per_m2": 4.12, "asymmetry": 0.5, "isotope": "17O", "quadrupole_coupling_size_MHz": 2.55, "highest_NQR_line_MHz": 0.732}, "O16": {"Vzz_1e21_V_per_m2": -4.59, "asymmetry": 0.58, "isotope": "17O", "quadrupole_coupling_size_MHz": 2.84, "highest_NQR_line_MHz": 0.807}, "O17": {"Vzz_1e21_V_per_m2": 4.86, "asymmetry": 0.31, "isotope": "17O", "quadrupole_coupling_size_MHz": 3.01, "highest_NQR_line_MHz": 0.887}, "O18": {"Vzz_1e21_V_per_m2": 4.41, "asymmetry": 0.28, "isotope": "17O", "quadrupole_coupling_size_MHz": 2.73, "highest_NQR_line_MHz": 0.806}, "O19": {"Vzz_1e21_V_per_m2": 2.39, "asymmetry": 0.58, "isotope": "17O", "quadrupole_coupling_size_MHz": 1.48, "highest_NQR_line_MHz": 0.42}, "O20": {"Vzz_1e21_V_per_m2": -1.67, "asymmetry": 0.99, "isotope": "17O", "quadrupole_coupling_size_MHz": 1.04, "highest_NQR_line_MHz": 0.274}, "O21": {"Vzz_1e21_V_per_m2": 2.21, "asymmetry": 0.15, "isotope": "17O", "quadrupole_coupling_size_MHz": 1.37, "highest_NQR_line_MHz": 0.409}, "O22": {"Vzz_1e21_V_per_m2": -4.98, "asymmetry": 0.11, "isotope": "17O", "quadrupole_coupling_size_MHz": 3.08, "highest_NQR_line_MHz": 0.922}, "O23": {"Vzz_1e21_V_per_m2": 4.14, "asymmetry": 0.29, "isotope": "17O", "quadrupole_coupling_size_MHz": 2.56, "highest_NQR_line_MHz": 0.757}, "O24": {"Vzz_1e21_V_per_m2": -5.28, "asymmetry": 0.25, "isotope": "17O", "quadrupole_coupling_size_MHz": 3.27, "highest_NQR_line_MHz": 0.969}}}, "ground_state": {"method": "r²SCAN+U", "program": "dft", "energy_above_hull_meV_per_atom": 12, "magnetic_order": "ferrimagnetic", "kind_of_order_is_decided_in_this_method": false}, "notes_on_the_results": {"notes": ["By Löwdin's projections, Cu1's d orbitals hold 9.21 electrons, and dxy + dx²−y² − (dxz + dyz)/2 − dz² is −0.70, with z along the axis of Vzz; Cu4's d orbitals hold 9.21 electrons, and dxy + dx²−y² − (dxz + dyz)/2 − dz² is −0.69, with z along the axis of Vzz; Cu6's d orbitals hold 9.19 electrons, and dxy + dx²−y² − (dxz + dyz)/2 − dz² is −0.72, with z along the axis of Vzz. These counts move charge from anions to cations, so they compare only between sites with like neighbours, and to about 0.03 electron. A positive imbalance makes Vzz more positive, but uneven p orbitals, which aren't counted, often outweigh it.", "Where the asymmetry is near 1, Vzz's sign and axis say little.", "The remaining notes are on the crystal's structure and ground state.", "The magnetic order is undecided, since the lowest states are too close to rank with confidence.", "The electrons with a U may settle in several states, and this is the lowest that a search found in this cell."]}, "run_times": {"this_property": ["r²SCAN+U single point with electric field gradients (37 atoms, 96 k-points, spin-polarised): 5.9 min on 16 vCPUs (AMD EPYC).", "r²SCAN+U single point (37 atoms, 96 k-points, spin-polarised): 6.9 min on 16 vCPUs (AMD EPYC).", "Together these used 3.4 vCPU-hours."]}}